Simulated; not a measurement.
{"formula": "K3LiPa3Se8", "space_group": "R-3m", "property": "orbital make-up of the electronic states", "method": {"name": "r²SCAN+rVV10, with Löwdin's projections of the states", "program": "our DFT code", "known_error": "In our tests on 61 crystals, our DFT code and VASP agreed within 0.05 eV on a centre and 1 point on a share nine times in ten, but another choice of orbitals often changes a share by 10 to 60% of itself, and typically moves a centre by 0.1 eV, or by 0.3 for an early metal's d and 0.7 for a metal's p."}, "notes": ["Our DFT code projects the states on free atoms' orbitals, made orthogonal by Löwdin's method, and our own script averages over energy, so counts and shares are approximate.", "A shell's centre is the mean energy of the middle 80% of its filled states, over all its element's atoms, and its marks are the means around their 10% and 90% points. Its count includes its share of the bonds, so a formally empty shell has one too.", "Energies are from the valence-band top, and states are counted down to −12 eV, or −17 for K 3p, Pa 6d and Se 4p. A shell may have gaps between its marks, so its centre is a mean and needn't be a level. Weight in a distant band can pull a mark far out, and the centre too.", "In reality the 5f states of Pa are much changed by spin–orbit coupling and by correlation, which are left out, so their figures are only a rough guide.", "The shares of the highest filled and the lowest empty state are means over any states that are degenerate with them. Those within 0.3 eV can differ, since a flatter band nearby can outweigh that state.", "The rest of the states lies in shells that aren't named, such as most elements' outer s, or in no orbital, as between the atoms. Most metals' empty p shells aren't projected on, so their neighbours' counts and shares take in part of that weight.", "The d shell of Pa is wide enough to take in part of the neighbours' states, so its weight in the filled states can be too high.", "These states are calculated without spin–orbit coupling, which would split Se 4p.", "The remaining notes are on the crystal's structure and ground state.", "Few compounds of Pa have been made, so a missing competing phase is likelier than usual.", "A partly filled 5f shell has several states in r²SCAN, and a calculation can end in one that is up to 0.1 eV per atom above the lowest, with another gap and another ranking of the magnetic orders.", "r²SCAN puts the filled 5f levels of protactinium too high and the empty ones too low, so the real gap may be much wider than r²SCAN's.", "The ground state's two gaps alone don't show whether spin–orbit coupling has inverted the bands.", "With spin–orbit coupling a gap in r²SCAN+rVV10 is usually too narrow, unless the bands are inverted, so it needn't be nearer the real one than the gap without.", "r²SCAN+rVV10 can choose the wrong magnetic order, or give one to a crystal that really has none."], "caution": "The crystal's structure or ground state is in some doubt; see the notes after the results.", "values": {"filled_shells": {"K 3p": {"electrons_per_atom": 6.0, "centre_eV": -14.76, "lower_mark_eV": -14.9, "upper_mark_eV": -14.6}, "Pa 6d": {"electrons_per_atom": 2.4, "centre_eV": null, "lower_mark_eV": null, "upper_mark_eV": -2.5}, "Pa 5f": {"electrons_per_atom": 1.8, "centre_eV": -1.06, "lower_mark_eV": -3.0, "upper_mark_eV": 0.0}, "Se 4p": {"electrons_per_atom": 4.6, "centre_eV": -2.98, "lower_mark_eV": -4.3, "upper_mark_eV": -1.8}}, "shares_within_0.3_eV_of_the_valence_band_top_percent": {"Pa 5f": 97, "Pa 6d": 2, "Se 4p": 1, "the rest": 1}, "shares_within_0.3_eV_of_the_conduction_band_bottom_percent": {"Pa 5f": 73, "Pa 6d": 19, "Se 4p": 4, "the rest": 4}, "shares_of_the_highest_filled_state_percent": {"Pa 5f": 99}, "shares_of_the_lowest_empty_state_percent": {"Pa 5f": 71, "Pa 6d": 21, "Se 4p": 4, "the rest": 4}, "other_spins_edge_below_the_valence_band_top_eV": 1.36, "other_spins_edge_above_the_conduction_band_bottom_eV": 0.34, "top_and_bottom_have_opposite_spins": false}, "structure": {"cell": {"a": 8.405, "c": 22.699}, "sites": [["K", "9d", 0.5, 0, 0.5], ["Li", "3a", 0, 0, 0], ["Pa", "9e", 0.5, 0, 0], ["Se", "6c", 0, 0, 0.2615], ["Se", "18h", 0.1621, 0.8379, 0.5992]], "relaxed_in": "r²SCAN+rVV10", "starting_structure": "a calculated one from the Alexandria database"}, "ground_state": {"method": "r²SCAN+rVV10", "program": "our DFT code", "energy_above_hull_meV_per_atom": 59, "magnetic_order": "ferromagnetic", "kind_of_order_is_decided_in_this_method": false}, "notes_on_the_results": {"notes": ["Part of Pa 6d lies far down, among the s bands, which pull its lower mark down to −13.0 eV, and can pull its centre too, which comes out at −4.72 eV, so neither is given as a value.", "The highest energy at which K 3p holds most of the states is −14.67 eV, and the next band begins 0.50 eV above that.", "The remaining notes are on the crystal's structure and ground state.", "The ground state's moments on protactinium are the spins alone, without the orbital moments that spin–orbit coupling brings. The real moments on protactinium, and their order, may be quite different, or they may vanish.", "The magnetic order is undecided, since the lowest states are too close to rank with confidence."]}, "run_times": {"this_property": ["Our DFT code, r²SCAN+rVV10 single point with density of states (15 atoms, 5×5×5 k-mesh, 8×8×8 k-mesh for the density of states, spin-polarised): 8.4 min on 16 vCPUs (Intel Xeon)."]}}